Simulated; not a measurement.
{"what": "The passage of one Sb atom through graphene with a divacancy whose 4 rim atoms are replaced by N and O in turn.", "series": ["Metals through graphene with a divacancy whose 4 rim atoms are replaced by N and O in turn (the metal changes)", "Sb through openings in graphene (the opening changes)"], "method": "Plane-wave PAW DFT in our DFT code, with a smooth cutoff about 540 eV, Gaussian smearing of 0.05 eV, a dipole correction and a search for lower electronic states at each minimum and top. Structures, and every value that names no other method, are from r²SCAN+rVV10 on a shifted 2×2 k-mesh, at its own lattice constant. The values of HSE06+rVV10, rev-vdW-DF2, RPBE are single points at those structures, and not their own minima or saddles. HSE06's rVV10 has our DFT code's own fitted damping. RPBE has no dispersion. Each value under energies includes the change that r²SCAN+rVV10 gave on a shifted 4×4 k-mesh. The periodic cell is neutral, with one guest, and the sheet free-standing, with no substrate, metal film or field. Energies are static, with no zero-point or thermal terms, and with collinear spin and no spin–orbit coupling.", "search": "The learned potential PET-MAD-S 1.6 proposed the structures: it dropped the atom on up to ten spots of each face (or of one, where they're alike) and put it at 16 random places in the sheet, all within 2.5 Å of the defect's middle, and relaxed 15 ways through, of which 1 had its minima relaxed in DFT. The minima and tops given here were then relaxed in r²SCAN+rVV10, with every atom free and the cell fixed, the tops by a climbing elastic band. The atom was also dropped into the widest channel in r²SCAN+rVV10 itself. The path is the lowest over all those hops, which may be joined through copies by symmetry. Hops that looked far lower than the highest weren't climbed. No path was tried on which the atom stays behind in place of one of the sheet's, so a lower route may exist.", "lab_check": "The barriers are unchecked, as we found no measured one for a metal's passage through a known opening. Against related measurements, mostly on supported sheets or bulk crystals, r²SCAN+rVV10 missed two of our marks. Taking a top under the free atom's energy plus 0.3 eV as passable, it gave 4 of 5 reported outcomes (3 of them inferred with DFT's help), but not the only one that was blocked, Au at bilayer silica. For K on graphene it gave a binding 46% (0.46 eV) stronger, and a height just over 7% lower, than those on graphite, against marks of 25% and 7%. It met our marks on 6 bond lengths in graphene's holes (1.2% off on average; 4 are EXAFS fits of N-doped carbon powders) and on adatoms' sites and magnetism (5 of 6 right, but not Co's site).", "known_errors": "The search can miss a lower path or minimum. A second one, with other random starts and twice the effort, moved 5 of 58 random cases' barriers by over 0.1 eV: one down by 0.4 eV (53%), and four up by 8 to 14%. Another learned potential led DFT to a barrier over 0.1 eV lower in 2 of 27 (by 4 to 5%), and to such a deeper minimum in 1 of 28 (by 7% of its binding). Cells about twice as large moved 10 barriers by 0.05 eV on average (1.5% of their mean, but 45% of the smallest), and their binding energies by up to 7%, though the cases that depend most on the k-mesh weren't among them. In 4 cases VASP, on the same structures, differed by up to 0.02 eV in the barrier (at most 8%) and up to 0.13 eV in the binding energy (29% of that one).", "definitions": "A minimum counts if the guest has pulled none of the sheet's atoms from its place and lies within 3.3 Å of the defect's axis, or else only where no other was found. A landing is the lowest such one that an atom dropped from that side relaxed into, which can lie within the sheet, or at which the proposed paths stopped at over 0.5 Å from the middle on that side, if the way from there has the same top. A barrier is the path's top over that landing, so it leaves out the energy to get away again afterwards. The binding energy is the free atom's and the empty sheet's, less that of the deepest minimum that counts, which needn't lie on the path. A height is over the sheet's middle plane, as that lies about the atom. The solid metal is rhombohedral Sb.", "empty_sheet": {"cell": "C66O2N2", "unstrained_lattice_constant_A": 2.455, "faces_are_alike": true, "widest_straight_channel_radius_to_the_nuclei_A": 1.89, "buckling_A": 0.01, "cell_moment_muB": {"r²SCAN+rVV10": 0.0, "HSE06+rVV10": 0.0, "rev-vdW-DF2": 0.0, "RPBE": 0.0}, "work_function_of_the_upper_face_eV": 4.34, "about": "This is the lowest form that was found from starts near the plain cut. One whose atoms have hopped to other sites could be lower.", "largest_move_as_the_opening_relaxed_A": 0.11}, "free_atom_moment_muB": {"r²SCAN+rVV10": 3.0, "HSE06+rVV10": 3.0, "rev-vdW-DF2": 3.0, "RPBE": 3.0}, "outcome": "In its deepest minimum the guest has opened a bond of the sheet, and pushed one O 2.0 Å from its site. That minimum still counts, as each atom keeps at least half of its bonds.", "energies": {"binding_energy_eV": {"r²SCAN+rVV10": 1.05, "HSE06+rVV10": 0.98, "rev-vdW-DF2": 1.27, "RPBE": 0.43}, "top_over_the_free_atom_eV": {"r²SCAN+rVV10": 1.31, "HSE06+rVV10": 1.49, "rev-vdW-DF2": 1.03, "RPBE": 2.09}, "deepest_minimum_over_the_solid_metal_eV": {"r²SCAN+rVV10": 1.74}, "top_over_the_solid_metal_eV": {"r²SCAN+rVV10": 4.1}, "deepest_minimum_over_an_adatom_on_the_perfect_sheet_eV": {"r²SCAN+rVV10": -0.88, "HSE06+rVV10": -0.79, "rev-vdW-DF2": -1.09, "RPBE": -0.52}, "top_over_an_adatom_on_the_perfect_sheet_eV": {"r²SCAN+rVV10": 1.48, "HSE06+rVV10": 1.68, "rev-vdW-DF2": 1.21, "RPBE": 2.0}}, "landing_from_above": {"nearest_neighbours_A": {"O": [2.05], "C": [2.17], "N": [2.26]}, "guest_hirshfeld_moment_muB": 0.0, "guest_bader_charge_e": 1.64, "sheet_bonds_opened": ["C–O from 1.37 to 2.73 Å"], "largest_move_of_a_sheet_atom_A": 2.03, "cell_moment_muB": {"r²SCAN+rVV10": 0.0, "HSE06+rVV10": 0.0, "rev-vdW-DF2": 0.0, "RPBE": 0.0}, "work_function_of_the_upper_face_eV": 4.08}, "top_of_the_path": {"height_A": -1.23, "nearest_neighbours_A": {"O": [2.04], "N": [2.17, 2.22]}, "guest_hirshfeld_moment_muB": 0.17, "guest_bader_charge_e": 1.65, "largest_move_of_a_sheet_atom_A": 0.62, "cell_moment_muB": {"r²SCAN+rVV10": 1.0, "HSE06+rVV10": 1.0, "rev-vdW-DF2": 1.0, "RPBE": 1.0}, "work_function_of_the_upper_face_eV": 3.99, "energy_of_bending_the_sheet_alone_eV": 2.84}, "path": {"about": "From above to below, in r²SCAN+rVV10, without the finer mesh. Energies count from the landing from above, and the images' include the smearing's entropy.", "steps": [{"minimum_eV": 0.0, "height_A": 0.94, "nearest_neighbours_A": {"O": [2.05], "C": [2.17], "N": [2.26]}}, {"hop": "a copy of another by symmetry", "top_eV": 2.12, "images_height_A": [0.94, 0.81, -0.12, -0.98, -1.15], "images_eV": [0.0, 0.24, 2.17, 0.85, 0.99], "images_cell_moment_muB": [0, 0, 0, 0, 0], "its_dips_relaxed": [{"minimum_eV": 0.85, "height_A": -0.98, "nearest_neighbours_A": {"C": [2.12], "O": [2.13], "N": [2.24]}}]}, {"minimum_eV": 0.99, "height_A": -1.15, "nearest_neighbours_A": {"C": [2.16], "N": [2.21, 2.22]}}, {"hop": "a copy of another by symmetry", "top_eV": 1.74, "images_height_A": [-1.15, -1.13, -1.27, -1.42, -1.47], "images_eV": [0.99, 1.03, 1.74, 0.75, 0.64], "images_cell_moment_muB": [0.0, 0.0, 1.0, 1.0, 1.0]}, {"minimum_eV": 0.64, "height_A": -1.47, "nearest_neighbours_A": {"N": [2.21, 2.22]}}, {"hop": "climbed", "top_eV": 2.38, "images_height_A": [-1.47, -1.23, -0.9, -0.87, -0.94], "images_eV": [0.64, 2.38, 0.94, 0.11, 0.0], "images_cell_moment_muB": [1.0, 1.0, 0.0, 0.0, 0.0]}, {"minimum_eV": 0.0, "height_A": -0.94, "nearest_neighbours_A": {"O": [2.05], "C": [2.17], "N": [2.26]}}], "crosses_this_far_from_the_axis_A": 0.7}, "structures": {"about": "Cartesian positions in Å, from r²SCAN+rVV10, of the guest and of 24 of the sheet's atoms about its way.", "cell": [[14.728, 0.0, 0.0], [-7.364, 12.755, 0.0], [0.0, 0.0, 14.0]], "empty": ["C -1.78 2.49 0.00", "O -0.57 1.84 0.00", "C -1.82 3.90 0.00", "C 1.82 -3.90 0.00", "O 0.57 -1.84 0.00", "C 1.78 -2.49 0.00", "N 1.84 0.41 0.00", "C 2.99 -0.27 0.00", "C 0.62 2.51 0.00", "C 1.84 1.75 0.00", "C 0.63 3.90 0.00", "C 2.97 -1.73 0.00", "C 4.28 0.38 0.00", "C 3.06 2.50 0.00", "C -4.28 -0.38 0.00", "C -4.29 -1.79 0.00", "C -3.06 -2.50 0.00", "C -2.99 0.27 0.00", "N -1.84 -0.41 0.00", "C -2.97 1.73 0.00", "C -0.63 -3.90 0.00", "C 0.61 -4.62 0.00", "C -1.84 -1.75 0.00", "C -0.62 -2.51 0.00"], "landing_from_above": ["Sb -0.04 0.66 1.19", "C -2.05 2.56 0.85", "O -1.37 2.06 1.86", "C -1.88 3.91 0.44", "C 1.84 -3.89 -0.07", "O 0.60 -1.83 -0.01", "C 1.82 -2.49 -0.05", "N 1.92 0.42 -0.15", "C 3.06 -0.30 -0.16", "C 0.72 2.39 0.13", "C 1.95 1.78 -0.15", "C 0.62 3.81 0.21", "C 3.02 -1.74 -0.09", "C 4.32 0.36 -0.24", "C 3.14 2.50 -0.23", "C -4.26 -0.36 0.03", "C -4.28 -1.78 0.02", "C -3.04 -2.48 0.05", "C -3.03 0.33 0.22", "N -1.82 -0.35 0.24", "C -3.09 1.77 0.30", "C -0.62 -3.90 -0.05", "C 0.61 -4.61 -0.09", "C -1.80 -1.74 0.10", "C -0.61 -2.50 0.01"], "top_of_the_path": ["Sb 0.02 -0.10 -1.29", "C -1.80 2.51 -0.04", "O -0.55 1.84 0.01", "C -1.82 3.91 -0.01", "C 1.81 -3.89 -0.09", "O 0.60 -1.93 -0.61", "C 1.83 -2.50 -0.31", "N 1.79 0.43 -0.16", "C 3.00 -0.30 -0.19", "C 0.66 2.56 0.07", "C 1.83 1.81 0.00", "C 0.63 3.94 0.09", "C 3.00 -1.73 -0.23", "C 4.25 0.37 -0.13", "C 3.07 2.51 0.03", "C -4.24 -0.37 -0.04", "C -4.30 -1.79 0.03", "C -3.09 -2.51 0.13", "C -2.98 0.29 -0.08", "N -1.79 -0.46 -0.06", "C -2.97 1.73 -0.09", "C -0.64 -3.94 0.24", "C 0.59 -4.62 0.05", "C -1.86 -1.82 0.17", "C -0.71 -2.56 0.41"]}, "run_times": ["relaxation with r²SCAN+rVV10 in our DFT code (2 atoms): 4 s on 8 vCPUs (AMD EPYC).", "starting structures, relaxed by the learned potential PET-MAD-S 1.6 (70 atoms): 54 s on 4 vCPUs (AMD EPYC).", "r²SCAN+rVV10 relaxations in our DFT code, with searches for lower electronic states, 13 runs (70 to 71 atoms): 152 to 1,387 s each on 16 vCPUs (AMD EPYC, Intel Xeon).", "a search for resting places and paths, by the learned potential PET-MAD-S 1.6 (71 atoms): 859 s on 8 vCPUs (AMD EPYC).", "r²SCAN+rVV10 climbing elastic band in our DFT code, with a search for lower electronic states at its top, 4 runs (71 atoms): 470 to 2,442 s each on 16 vCPUs (AMD EPYC, Intel Xeon).", "single points in our DFT code, with searches for lower electronic states, by r²SCAN+rVV10, rev-vdW-DF2, RPBE, 4 runs (1 to 71 atoms): 119 to 501 s each on 16 vCPUs (AMD EPYC, Intel Xeon).", "HSE06+rVV10 single point in our DFT code, started from r²SCAN+rVV10's, with searches for lower electronic states, 2 runs (71 atoms): 31 to 37 s each on one H100.", "single points in our DFT code, with searches for lower electronic states, by r²SCAN+rVV10 (70 atoms): 182 s on 16 vCPUs (Intel Xeon).", "HSE06+rVV10 single point in our DFT code, started from r²SCAN+rVV10's, with searches for lower electronic states, 2 runs (1 to 70 atoms): 12 to 43 s each on one H200.", "r²SCAN+rVV10 relaxation of the solid metal in our DFT code (2 atoms): 28 s on 8 vCPUs (AMD EPYC)."]}